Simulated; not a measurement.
{"material": "amorphous Ti₇₂Al₁₇Bi₆Nb₅ oxide", "family": "optical oxide films and glasses", "design": {"base": "Ti", "second": "Al", "second_percent": 17, "third": "Nb", "third_percent": 5, "fourth": "Bi", "fourth_percent": 6}, "nominal_atomic_percent": {"Al": 5.84, "Bi": 2.06, "Nb": 1.72, "O": 65.64, "Ti": 24.74}, "method": "One cell of this glass, which learned potentials quenched from the melt and DFT then relaxed. One cell's values scatter about the glass's. Springs kept the hot anions from pairing. So fast a quench leaves more disorder than a real glass has, and the composition may really crystallise or unmix. VASP then calculated the cells in r²SCAN+rVV10 at one k-point, without spin. A cell counts as relaxed if no force is over 0.15 eV/Å. A learned potential proposes how the ions follow a strain or a field, and directions in which it slides are pinned. That can leave one cell's modulus a fifth too high. The moduli are Voigt's averages, an upper bound. Neighbours are counted within 1.32 times the cation's usual distance to its three nearest anions, and their means are over the cations. The mean bond length averages each kind of bond's median. The formation energy is from the elements' crystals and molecules, whose runs had their own cutoff and k-meshes, with no correction. The electrons' responses are plain r²SCAN's. The spectrum is of independent electrons on a finer mesh, with the empty bands raised by HSE06's shift. Tauc's line is fitted where α is 30,000 to 200,000 per cm, and no gap is given where it ends well below the cells' lowest transitions. The index is at 633 nm, from ε∞ in a finite field, with that spectrum's dispersion.", "check_against_measurements": {"summary": "Against measurements on dense films and bulk glasses of oxides and oxynitrides, this method's mean error, and its root-mean-square error in a change, were: density 1% low and 5% (45 cases); Young's modulus 18% low and 21% (29 cases); index 1% high and 3% (34 cases); dielectric constant κ 3% low and 37% (76 cases); Tauc gap 13% low and 23% (31 cases, and 1 with no value). Over amorphous materials of all sorts, they were 1% high and 2% for 50 bond lengths, and 1% high and 13% for 53 coordination numbers. No formation energy or thermal conductivity was compared.", "properties": {"density": {"bar": "met", "least_change_taken_as_resolved": "12%"}, "Young's modulus": {"bar": "missed, with an error in a change of 21% (23% among films), against a bar of 11% and 64% for predicting no change", "least_change_taken_as_resolved": "26%"}, "refractive index": {"bar": "missed, with an error in a change of 4.1% among films, against a bar of 3.5% and 19% for predicting no change", "least_change_taken_as_resolved": "7%"}, "dielectric constant κ": {"bar": "missed, with an error in a change of 37% (45% among films), against a bar of 15% and 90% for predicting no change", "least_change_taken_as_resolved": "57%"}, "Tauc gap": {"bar": "missed, with an error in a change of 23%, against a bar of 9% and 39% for predicting no change", "least_change_taken_as_resolved": "26%"}, "mean bond length": {"bar": "missed, with an error in a change of 2.7% among films, against a bar of 2% and 22% for predicting no change", "least_change_taken_as_resolved": "4%"}, "mean coordination number": {"bar": "missed, with an error in a change of 13% (15% among films), against a bar of 10% and 69% for predicting no change", "least_change_taken_as_resolved": "17%"}}}, "atoms_in_the_cell": {"Al": 6, "Bi": 2, "Nb": 2, "O": 67, "Ti": 25}, "density_g_per_cm3": 4.413, "youngs_modulus_gpa": 129.204, "mean_coordination": 5.657, "mean_bond_length_angstrom": 1.955, "formation_energy_ev_per_atom": -3.156, "static_dielectric_constant": 27.082, "refractive_index": 2.359, "tauc_gap_ev": 3.855, "bulk_modulus_gpa": 114.243, "shear_modulus_gpa": 49.258, "electronic_dielectric_constant": 5.241, "hse06_gap_between_levels_at_gamma_ev": 3.885, "failures": [], "structure_from_the_learned_potential": {"cubic_cell_side_angstrom": 10.452, "positions_angstrom": {"Al": [[0.606, 6.989, 6.825], [2.448, 2.351, 9.561], [7.033, 0.436, 0.653], [4.666, 0.113, 9.325], [1.987, 0.633, 7.38], [0.689, 3.848, 7.556]], "Bi": [[6.994, 9.285, 7.304], [5.055, 2.728, 7.686]], "Nb": [[8.184, 8.043, 0.02], [5.02, 2.77, 3.888]], "O": [[5.971, 9.72, 1.609], [7.005, 6.676, 6.001], [8.59, 0.217, 6.792], [5.431, 0.292, 7.723], [2.16, 4.716, 8.329], [5.588, 1.24, 10.385], [8.227, 4.512, 3.208], [9.958, 7.911, 9.795], [9.27, 9.3, 4.556], [1.801, 7.501, 8.188], [3.034, 5.119, 2.306], [0.757, 9.936, 7.923], [3.224, 10.417, 1.569], [4.818, 0.767, 3.648], [4.157, 7.559, 1.916], [7.467, 9.621, 9.823], [4.05, 2.732, 2.113], [3.883, 3.297, 9.938], [9.349, 3.148, 1.625], [3.85, 9.013, 4.294], [8.381, 1.495, 10.141], [3.056, 6.39, 10.209], [0.903, 0.873, 5.845], [5.156, 6.056, 9.092], [5.636, 4.67, 4.22], [8.442, 5.726, 0.487], [6.914, 2.393, 4.592], [9.611, 6.548, 5.299], [10.376, 0.839, 2.056], [10.084, 3.248, 9.564], [2.077, 6.198, 6.048], [7.901, 4.78, 8.363], [1.184, 3.8, 5.777], [3.089, 0.765, 8.984], [0.906, 4.084, 3.349], [7.685, 7.061, 8.723], [6.186, 9.678, 5.392], [6.564, 6.848, 3.375], [9.527, 8.068, 7.162], [1.073, 8.37, 5.594], [0.66, 0.12, 10.331], [3.143, 9.905, 6.496], [1.545, 6.771, 3.437], [1.762, 8.426, 0.652], [9.387, 2.17, 4.423], [4.612, 4.803, 6.908], [10.262, 5.522, 7.549], [3.316, 3.662, 4.31], [1.872, 1.711, 3.355], [9.304, 6.663, 2.921], [9.563, 2.885, 7.252], [5.477, 5.067, 1.192], [4.507, 8.861, 9.641], [7.895, 0.821, 2.256], [4.287, 7.367, 6.788], [1.639, 2.328, 7.988], [0.672, 5.63, 1.05], [1.593, 2.521, 0.664], [6.717, 3.589, 9.936], [7.136, 2.435, 7.409], [6.354, 2.803, 2.258], [8.163, 4.572, 5.778], [3.918, 6.422, 4.45], [6.507, 7.211, 0.476], [0.57, 9.104, 2.827], [4.584, 1.98, 5.737], [8.661, 8.852, 1.656]], "Ti": [[4.684, 7.36, 0.049], [2.18, 5.116, 4.459], [10.042, 9.738, 6.387], [5.096, 6.022, 2.791], [8.521, 6.145, 7.209], [4.65, 0.056, 5.463], [3.206, 6.062, 8.237], [10.081, 1.875, 0.399], [5.254, 3.187, 0.644], [9.495, 5.103, 1.77], [4.523, 9.646, 2.542], [1.435, 10.123, 1.52], [2.234, 3.183, 2.316], [8.024, 5.976, 4.284], [9.245, 10.056, 2.876], [0.986, 8.762, 9.412], [6.803, 5.526, 9.802], [2.152, 6.511, 1.441], [8.016, 2.588, 2.976], [8.254, 2.794, 5.932], [2.999, 8.058, 5.605], [8.377, 2.978, 8.842], [0.785, 2.335, 4.711], [0.062, 7.679, 3.996], [5.233, 6.024, 5.776]]}}, "structure_relaxed_by_dft": {"cubic_cell_side_angstrom": 10.452, "positions_angstrom": {"Al": [[0.599, 6.994, 6.825], [2.445, 2.353, 9.56], [7.033, 0.431, 0.648], [4.655, 0.117, 9.339], [1.989, 0.636, 7.385], [0.678, 3.848, 7.563]], "Bi": [[6.988, 9.292, 7.34], [5.053, 2.717, 7.715]], "Nb": [[8.205, 8.022, 0.068], [5.016, 2.766, 3.884]], "O": [[5.981, 9.713, 1.62], [6.994, 6.648, 6.013], [8.576, 0.218, 6.8], [5.424, 0.324, 7.739], [2.135, 4.727, 8.343], [5.583, 1.236, 10.396], [8.232, 4.498, 3.188], [9.953, 7.89, 9.803], [9.282, 9.316, 4.558], [1.793, 7.496, 8.184], [3.035, 5.126, 2.301], [0.759, 9.933, 7.921], [3.233, 10.409, 1.552], [4.805, 0.764, 3.643], [4.158, 7.557, 1.912], [7.484, 9.601, 9.851], [4.033, 2.732, 2.121], [3.883, 3.289, 9.936], [9.359, 3.134, 1.611], [3.832, 9.014, 4.282], [8.383, 1.497, 10.116], [3.062, 6.402, 10.213], [0.886, 0.86, 5.852], [5.16, 6.049, 9.101], [5.65, 4.66, 4.23], [8.441, 5.726, 0.495], [6.923, 2.39, 4.579], [9.588, 6.57, 5.302], [10.397, 0.852, 2.032], [10.083, 3.263, 9.546], [2.065, 6.202, 6.036], [7.904, 4.787, 8.355], [1.176, 3.801, 5.775], [3.077, 0.76, 8.993], [0.895, 4.102, 3.342], [7.689, 7.067, 8.738], [6.162, 9.655, 5.405], [6.583, 6.84, 3.375], [9.527, 8.079, 7.168], [1.064, 8.363, 5.594], [0.648, 0.123, 10.313], [3.134, 9.916, 6.488], [1.561, 6.792, 3.435], [1.747, 8.429, 0.645], [9.391, 2.14, 4.399], [4.579, 4.797, 6.925], [10.257, 5.523, 7.534], [3.324, 3.69, 4.312], [1.882, 1.734, 3.37], [9.331, 6.635, 2.923], [9.568, 2.871, 7.247], [5.476, 5.054, 1.21], [4.521, 8.863, 9.609], [7.915, 0.828, 2.225], [4.266, 7.361, 6.795], [1.645, 2.333, 7.982], [0.683, 5.627, 1.049], [1.581, 2.517, 0.655], [6.697, 3.588, 9.91], [7.144, 2.454, 7.4], [6.352, 2.783, 2.246], [8.189, 4.557, 5.757], [3.929, 6.422, 4.451], [6.498, 7.205, 0.48], [0.583, 9.125, 2.845], [4.599, 1.99, 5.724], [8.685, 8.856, 1.69]], "Ti": [[4.688, 7.378, 0.05], [2.173, 5.124, 4.459], [10.045, 9.762, 6.376], [5.109, 6.022, 2.801], [8.519, 6.174, 7.228], [4.642, 0.06, 5.456], [3.212, 6.052, 8.257], [10.089, 1.858, 0.371], [5.254, 3.198, 0.659], [9.512, 5.073, 1.756], [4.521, 9.637, 2.543], [1.438, 10.123, 1.507], [2.218, 3.197, 2.308], [8.034, 5.95, 4.304], [9.255, 10.095, 2.886], [0.978, 8.754, 9.398], [6.813, 5.524, 9.798], [2.16, 6.514, 1.45], [8.025, 2.601, 2.968], [8.254, 2.776, 5.926], [2.995, 8.056, 5.599], [8.378, 2.986, 8.838], [0.781, 2.337, 4.716], [0.056, 7.689, 3.975], [5.221, 6.0, 5.792]]}}, "run_times": ["melt and quench on the learned potential PET-MAD-S 1.6 (with VASP's single points, to correct its pressure), 6 runs (101 to 102 atoms): 6,031 to 10,051 s each on 4 vCPUs (AMD EPYC).", "r²SCAN+rVV10 relaxation in VASP, 6 runs (101 to 102 atoms): 561 to 8,015 s each on 16 vCPUs (AMD EPYC, Intel Xeon).", "r²SCAN response to a field in VASP, 4 runs (101 to 102 atoms): 1,543 to 3,106 s each on 16 vCPUs (AMD EPYC).", "r²SCAN+rVV10 force constants in VASP, 4 runs (101 to 102 atoms): 699 to 1,079 s each on 16 vCPUs (AMD EPYC).", "r²SCAN+rVV10 elastic constants in VASP, 6 runs (101 to 102 atoms): 1,179 to 5,909 s each on 16 vCPUs (AMD EPYC, Intel Xeon).", "HSE06 levels in VASP, 4 runs (101 to 102 atoms): 197 to 330 s each on 16 vCPUs (AMD EPYC, Intel Xeon).", "r²SCAN optical spectrum in VASP, 4 runs (101 to 102 atoms): 582 to 1,047 s each on 16 vCPUs (AMD EPYC, Intel Xeon).", "r²SCAN response to a field in VASP (again, by damped steps, as the Born charges had missed their sum rule) (101 atoms): 4,310 s on 16 vCPUs (AMD EPYC)."]}